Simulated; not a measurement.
{"formula": "LaSeF", "space_group": "P-6m2", "property": "Bader charges", "method": {"name": "r²SCAN, with Bader's analysis of the density", "program": "our DFT code", "known_error": "In our tests on over 100 crystals, our DFT code's and VASP's mean charges of an element differed by 0.01 e in the median, and by about 0.3 e at most, in perchlorates, where our DFT code's match a calculation with all the electrons."}, "notes": ["A Bader charge is not an oxidation state: in a salt it's usually smaller, and in an alloy it also counts how the atoms share the space.", "Our own script averages the atoms' charges, and gives any maximum of the density on a bond between two like atoms of a non-metal or metalloid to those atoms.", "The remaining notes are on the crystal's structure and ground state.", "The gap in r²SCAN is typically 20 to 30% too narrow, by our tests."], "caution": "The crystal's structure or ground state is in some doubt; see the notes after the results.", "values": {"mean_charges_e": {"La": 2.06, "Se": -1.24, "F": -0.82}, "mean_basin_volumes_Å3": {"La": 19.7, "Se": 32.4, "F": 12.2}}, "structure": {"cell": {"a": 4.199, "c": 4.206}, "sites": [["La", "1a", 0, 0, 0], ["Se", "1d", "1/3", "2/3", 0.5], ["F", "1e", "2/3", "1/3", 0]], "relaxed_in": "r²SCAN", "starting_structure": "a calculated one from the Alexandria database"}, "ground_state": {"method": "r²SCAN", "program": "our DFT code", "energy_above_hull_meV_per_atom": 16, "magnetic_order": "none"}, "notes_on_the_results": {"notes": ["The remaining notes are on the crystal's structure and ground state.", "The crystal lies 16 meV per atom above another structure of this formula, one from the Materials Project in space group P6_3/mmc."]}, "run_times": {"this_property": ["Our DFT code, r²SCAN single point with Bader charges (3 atoms, 9×9×9 k-mesh): 6 s on 4 vCPUs (AMD EPYC)."]}}